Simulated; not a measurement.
{"step": "SiBr2Cl* → SiBr2* + Cl*", "face": "tetragonal MoSi₂(110)", "about": "Part of a network of reactions for the thermal atomic layer deposition of MoSi2 on itself. The slab was cut from the crystal at rev-vdW-DF2's lattice (a = 3.215, c = 7.867 Å), and is 6.8 Å thick, with its lowest 50% of atoms held and Mo and Si outermost. In rev-vdW-DF2 its surface energy is 8% above that of the lowest face that was tried, (112), at chemical potentials midway between those of the film's equilibria with its two neighbouring solids. In rev-vdW-DF2's tests of this slab with Cl, CO and an adatom, a finer k-mesh than the energies' moved an energy of adsorption by up to 0.005 eV (0.2%), a wider cell (where the site was the same) by 0.007 eV (0.3%), and more held layers by 0.04 eV (2.1%), where the percentages are of those energies' mean size. The film is taken to be this form of the crystal, though it may grow in another, or be amorphous.", "method": "Plane-wave PAW DFT in our DFT code. rev-vdW-DF2 made the structures and vibrations, from starts that learned potentials proposed, and r²SCAN+rVV10, optB88-vdW and RPBE are single points on those structures. optB88-vdW is close kin to rev-vdW-DF2, so their agreement shows little, and RPBE has no dispersion, so it binds large fragments too weakly. A star marks what is adsorbed. Each fragment is alone in its cell on a clean face, where a film that grows is crowded and rough. Energies are electronic, with no zero-point energy unless they say so. The slab is Mo28Si56, with its lowest 42 atoms held, in a cell of 1.25 nm² by 25 Å, with a dipole correction. Its k-mesh is 2×2 shifted for structures and 3×3 for energies, which are extrapolated from a Gaussian smearing of 0.2 eV. Each energy had a search for lower electronic states. rev-vdW-DF2's also tested for a magnet, and the other methods have spin only where it found one. Wavenumbers are with the slab held still, so by the reduced mass the stretch of a bond to one of its atoms is too low, by up to about half where that atom is much the lighter. Reactants and products are each at their lowest found, and apart, from runs that aren't among those timed here. Atoms count as bonded within 1.22 times the sum of their covalent radii plus 0.1 Å, and hollows of different stacking aren't told apart.", "search": "The learned potential PET-MAD began 18 scans and 40 guesses with the bonds half made, and refined the lowest, which it also tried at 24 other places. Another learned potential climbed from 32 copies of the lowest tops. DFT tried 3 of the lowest paths, and a lower one may exist. Moves between sites and conformers are taken to be faster than the step. One calculator jumped between all these structures, which is the likely cause of any warning on its trajectory's energy.", "known_errors": ["Against 15 barriers of small molecules on Ru, Rh, Ir and NiAl, derived from measurements (three are those of functionals that match molecular beams, one of them RPBE), the mean absolute error was 0.41 eV (46% of the mean size) in rev-vdW-DF2, 0.50 (55%) in r²SCAN+rVV10, 0.35 (39%) in optB88-vdW and 0.16 (18%) in RPBE. On average rev-vdW-DF2 put the 7 from the gas 0.56 eV (77%) too low, the 5 splittings on the surface 0.29 eV (31%) too low and the 3 recombinations 0.28 eV (22%) too high. In rev-vdW-DF2, 29 differences between them of over 0.2 eV (0.87 on average) were 58% off, and 86% had the right sign. So rev-vdW-DF2 missed our pass mark (0.2 eV and 25%, with differences under 50% off and 85% right in sign). RPBE met it. Trends between faces are barely tested. No measured case had a halogen, a precursor or a large ligand, or was on Mo or a silicide.", "A random 162 steps were searched again on PET-MAD alone, about three times as hard and from another seed. In rev-vdW-DF2 its top was over 0.1 eV lower (about 14% of a typical barrier) in 24, and that much higher in 11. Only 10 of the lower ones were converged saddles that lead to the products, and those were at most 0.5 eV lower.", "As a test of the program alone, VASP made r²SCAN+rVV10 single points on the same structures for 1099 steps of smaller fragments without spin. Its barriers differed from our DFT code's by a mean 0.004 eV (0.6% of their mean size), and by at most 0.03."], "outcome": "The top is a saddle that was converged on DFT's forces, with a negative curvature along its mode. DFT relaxations from its two sides gave the structures before and after it. Those could stop at 0.05 eV/Å, so either may be a shelf and no true minimum.", "top_above_the_reactants_eV": {"rev-vdW-DF2": 0.3, "r²SCAN+rVV10": 0.34, "optB88-vdW": 0.28, "RPBE": 0.28, "range": "0.06 eV, 20% of their mean size (0.06 eV without RPBE)"}, "reaction_energy_eV": {"rev-vdW-DF2": -0.28, "r²SCAN+rVV10": -0.22, "optB88-vdW": -0.31, "RPBE": -0.18, "range": "0.13 eV, 53% of their mean size (0.09 eV without RPBE)", "signs": "agree"}, "rates": {"about": "By transition-state theory, at kT/h over the highest in free energy of the top and the two sides, with no tunnelling, diffusion or count of equivalent paths. Where two fragments meet, a constant is per site, and is to be multiplied by both coverages. The adsorbate's atoms vibrate harmonically on a rigid slab, with imaginary modes and those under 50 cm⁻¹ raised to that, which understates the entropy of what is loosely bound.", "°C": [200, 300, 400], "forward": {"rev-vdW-DF2_zero_point_change_to_the_top_eV": -0.01, "rev-vdW-DF2_prefactor_over_the_top_at_300_°C_per_s": "2.9e+12", "log10_rate_constant_per_s": {"rev-vdW-DF2": [9.3, 9.9, 10.3], "r²SCAN+rVV10": [8.9, 9.5, 10.0], "optB88-vdW": [9.6, 10.1, 10.5], "RPBE": [9.6, 10.1, 10.5], "range": [0.7, 0.6, 0.5], "range_without_RPBE": [0.7, 0.6, 0.5]}}, "backward": {"rev-vdW-DF2_zero_point_change_to_the_top_eV": 0.0, "rev-vdW-DF2_prefactor_over_the_top_at_300_°C_per_s": "2.1e+12", "log10_rate_constant_per_s": {"rev-vdW-DF2": [6.2, 7.2, 8.0], "r²SCAN+rVV10": [6.3, 7.4, 8.1], "optB88-vdW": [6.1, 7.1, 7.9], "RPBE": [7.5, 8.3, 8.9], "range": [1.4, 1.2, 1.0], "range_without_RPBE": [0.2, 0.3, 0.2]}}}, "in_rev-vdW-DF2": {"apart": {"SiBr2Cl*": "Si to 1 Mo and 1 Si; Br to 1 Mo (×2)", "SiBr2*": "Br to 1 Mo (×2); Si to 2 Mo and 2 Si", "Cl*": "Cl to 1 Mo"}, "along_the_path": {"before": {"eV_against_the_top_on_the_structures_mesh": -0.08, "parting_Cl1–Si2_Å": 2.36, "bonded": "Cl to 1 Mo; Si to 1 Mo and 1 Si; Br to 1 Mo"}, "top": {"eV_against_the_top_on_the_structures_mesh": 0.0, "parting_Cl1–Si2_Å": 3.32, "bonded": "Cl to 1 Mo; Si to 1 Mo and 1 Si; Br to 1 Mo"}, "after": {"eV_against_the_top_on_the_structures_mesh": 0.0, "parting_Cl1–Si2_Å": 3.64, "bonded": "Cl to 1 Mo; Si to 1 Mo and 1 Si; Br to 1 Mo"}}, "at_the_top": {"bonds_to_the_slab_Å": {"Cl1–Mo(s)": [2.44], "Si2–Mo(s)": [2.4], "Si2–Si(s)": [2.84], "Br4–Mo(s)": [2.75]}, "own_bonds_Å": {"Si2–Br3": 2.24, "Si2–Br4": 2.48}, "bader_charge_e": -0.76, "bader_charges_e": {"Cl1": -0.58, "Si2": 0.93, "Br3": -0.61, "Br4": -0.5}, "work_function_eV": {"clean": 4.45, "with_it": 4.93}, "d_band_centre_of_the_bonded_atoms_when_clean_eV": -0.11, "largest_move_of_a_slab_atom_Å": 0.18, "wavenumbers_cm-1": "7 25 46 57 84 97 126 132 158 245 251 454", "structure_Å": "Cl1 0.00 0.00 2.36; Si2 -3.30 -0.35 2.15; Br3 -3.40 -0.96 4.31; Br4 -3.06 2.09 2.54; Mo(s) 0.55 0.07 -0.02; Si(s) -1.95 0.60 -0.16; Mo(s) -3.67 -1.30 -0.03; Mo(s) -2.86 3.00 -0.05"}}, "doubts": ["Some of these results are doubtful; see the notes after them."], "notes_on_the_results": {"doubts": ["On a rigid slab the saddle has no imaginary mode, so its lowest one is left out of the rates."]}, "run_times": ["a search for a fragment's poses with the learned potential PET-MAD (88 atoms): 339 s on 16 vCPUs (AMD EPYC).", "a search for a step's saddles with the learned potential PET-MAD (88 atoms): 506 s on 16 vCPUs (Intel Xeon).", "rev-vdW-DF2 search for a saddle and its ends in our DFT code, with the learned potential PET-MAD choosing the steps, 2 runs (88 atoms): 215 to 660 s each on 16 vCPUs (AMD EPYC).", "rev-vdW-DF2 relaxation of a slab in our DFT code (84 atoms): 23 s on 16 vCPUs (AMD EPYC).", "rev-vdW-DF2 single point on a slab in our DFT code, with a search for lower electronic states, 3 runs (84 to 88 atoms): 23 to 313 s each on 16 vCPUs (AMD EPYC).", "r²SCAN+rVV10 single point on a slab in our DFT code, with a search for lower electronic states, 2 runs (84 to 88 atoms): 89 to 151 s each on 16 vCPUs (AMD EPYC).", "optB88-vdW single point on a slab in our DFT code, with a search for lower electronic states, 2 runs (84 to 88 atoms): 34 to 35 s each on 16 vCPUs (AMD EPYC).", "RPBE single point on a slab in our DFT code, with a search for lower electronic states, 2 runs (84 to 88 atoms): 37 to 54 s each on 16 vCPUs (AMD EPYC, Intel Xeon).", "searches for saddles and their ends with a learned potential, and not DFT (88 atoms): 14 s on one shared H100.", "rev-vdW-DF2 force constants of an adsorbate by finite differences in our DFT code (88 atoms): 291 s on 16 vCPUs (AMD EPYC)."]}